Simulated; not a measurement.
{"formula": "InSnAsSe", "space_group": "P3m1", "property": "electric field gradients and quadrupole couplings", "method": {"name": "r²SCAN+rVV10", "program": "dft", "known_error": "In our tests on 74 crystals, 83 quadrupole couplings of various elements lay typically 10% from the measured ones, and within 25% four times in five, though small ones can be far off."}, "notes": ["The gradients are for atoms at rest. Vzz is the tensor's principal value of largest size. A coupling is the size of eQVzz/h, for the isotope's tabulated quadrupole moment Q (Stone, IAEA, INDC(NDS)-0833, 2021).", "Spin–orbit coupling is left out, which can move the gradients at and beside In and Sn. In our tests it moved some heavy elements' by next to nothing, and Bi's in Bi₂Se₃ by over half."], "caution": "The crystal's structure or ground state is in some doubt; see the notes after the results.", "values": {"sites": {"In": {"Vzz_1e21_V_per_m2": -9.72, "asymmetry": 0.0, "isotope": "115In", "quadrupole_coupling_size_MHz": 181, "highest_NQR_line_MHz": 30.2}, "Sn": {"Vzz_1e21_V_per_m2": -4.04, "asymmetry": 0.0}, "As": {"Vzz_1e21_V_per_m2": -6.21, "asymmetry": 0.0, "Vzz_axis": "along c", "isotope": "75As", "quadrupole_coupling_size_MHz": 46.7, "highest_NQR_line_MHz": 23.3}, "Se": {"Vzz_1e21_V_per_m2": -9.06, "asymmetry": 0.0}}}, "structure": {"cell": {"a": 4.059, "c": 8.163}, "sites": [["In", "1a", 0, 0, 0], ["Sn", "1a", 0, 0, 0.3441], ["As", "1b", "1/3", "2/3", 0.4923], ["Se", "1c", "2/3", "1/3", 0.8485]], "relaxed_in": "r²SCAN+rVV10", "starting_structure": "a calculated one from the Alexandria database"}, "ground_state": {"method": "r²SCAN+rVV10", "program": "dft", "energy_above_hull_meV_per_atom": 67, "magnetic_order": "none"}, "notes_on_the_results": {"notes": ["By Löwdin's projections, As's p orbital along the axis of Vzz holds 1.30 electrons, and the two across it 1.10 each on average. These counts move charge from anions to cations, so they compare only between sites with like neighbours, and to about 0.03 electron. In our tests an imbalance of under 0.2 electron followed the gradient poorly.", "The remaining notes are on the crystal's structure and ground state.", "In r²SCAN+rVV10, a gap as narrow as this crystal's is often half the real one, or less."]}, "run_times": {"this_property": ["r²SCAN+rVV10 single point with electric field gradients (4 atoms, 405 k-points): 12 s on 4 vCPUs (AMD EPYC).", "r²SCAN+rVV10 single point (4 atoms, 405 k-points): 12 s on 4 vCPUs (AMD EPYC).", "Together these used 96 vCPU-seconds."]}}